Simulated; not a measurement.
{"formula": "Ag7PbP3S12", "space_group": "P2_1/c", "property": "relaxed structure and ground state", "method": {"name": "vdW-DF3-opt2", "program": "VASP 6.6.1", "in_general": "The crystal is relaxed with density functional theory in VASP, a plane-wave PAW code, using vdW-DF3-opt2, a nonlocal van der Waals functional, with spin. DFT starts from a learned potential's guess (PET-MAD or PET-OMat) where that lies near the starting structure, and from the starting structure too where the guess goes far. A few collinear magnetic orders are tried wherever a moment survives, and the relaxation keeps the starting symmetry unless such an order lowers it. All this is at 0 K, for perfectly ordered crystals, without zero-point energy, spin–orbit coupling or a Hubbard U. VASP gives the energies, forces and stresses, and our own optimiser moves the atoms and the cell, with the stress corrected for the finite cutoff.", "caveats": ["Spin–orbit coupling, which is left out, may narrow this gap. In our tests on 186 insulators with lead, pooled over methods from PBE and r²SCAN to hybrids and G₀W₀, it took 0.3 eV off the gap in the median, and up to 1.4."]}, "structure": {"cell": {"a": 10.796, "b": 9.77, "c": 21.193, "beta": 118.96}, "sites": [["Ag", "4e", 0.0189, 0.1098, 0.4265], ["Ag", "4e", 0.0387, 0.6069, 0.5624], ["Ag", "4e", 0.3262, 0.1159, 0.2441], ["Ag", "4e", 0.3318, 0.7087, 0.082], ["Ag", "4e", 0.3538, 0.6467, 0.9149], ["Ag", "4e", 0.3778, 0.5143, 0.5295], ["Ag", "4e", 0.3873, 0.0986, 0.7577], ["Pb", "4e", 0.0642, 0.5268, 0.2816], ["P", "4e", 0.0252, 0.7466, 0.4152], ["P", "4e", 0.3119, 0.7438, 0.7299], ["P", "4e", 0.3348, 0.2469, 0.4061], ["S", "4e", 0.0881, 0.2455, 0.6962], ["S", "4e", 0.1165, 0.251, 0.0464], ["S", "4e", 0.1178, 0.2344, 0.3508], ["S", "4e", 0.1371, 0.5601, 0.4332], ["S", "4e", 0.1766, 0.6005, 0.959], ["S", "4e", 0.1931, 0.709, 0.7811], ["S", "4e", 0.242, 0.5811, 0.1654], ["S", "4e", 0.2856, 0.5833, 0.6584], ["S", "4e", 0.381, 0.0636, 0.8732], ["S", "4e", 0.4047, 0.2503, 0.0153], ["S", "4e", 0.4302, 0.09, 0.3787], ["S", "4e", 0.4793, 0.2459, 0.1933]], "relaxed_in": "vdW-DF3-opt2", "starting_structure": "a measured one from the Crystallography Open Database", "before_relaxation": {"space_group": "P2_1/c", "cell": {"a": 10.74, "b": 9.899, "c": 21.078, "beta": 118.68}, "sites": [["Ag", "4e", 0.0198, 0.1054, 0.4298], ["Ag", "4e", 0.0321, 0.6089, 0.5712], ["Ag", "4e", 0.3215, 0.1099, 0.2414], ["Ag", "4e", 0.3365, 0.6953, 0.0858], ["Ag", "4e", 0.3581, 0.6426, 0.9187], ["Ag", "4e", 0.3824, 0.5097, 0.5307], ["Ag", "4e", 0.3886, 0.1053, 0.7566], ["Pb", "4e", 0.0662, 0.5434, 0.2809], ["P", "4e", 0.0272, 0.7434, 0.417], ["P", "4e", 0.3133, 0.7493, 0.732], ["P", "4e", 0.3305, 0.2486, 0.4052], ["S", "4e", 0.0863, 0.2434, 0.6935], ["S", "4e", 0.1126, 0.2418, 0.0444], ["S", "4e", 0.115, 0.2376, 0.3516], ["S", "4e", 0.1424, 0.567, 0.4332], ["S", "4e", 0.173, 0.6031, 0.9599], ["S", "4e", 0.1973, 0.7095, 0.7837], ["S", "4e", 0.2389, 0.5788, 0.1696], ["S", "4e", 0.286, 0.5947, 0.66], ["S", "4e", 0.3788, 0.0693, 0.8726], ["S", "4e", 0.4021, 0.2494, 0.0137], ["S", "4e", 0.4211, 0.092, 0.3771], ["S", "4e", 0.4795, 0.2376, 0.1927]]}}, "values": {"volume_Å3_per_atom": 21.26, "density_g_per_cm3": 4.89, "formation_energy_eV_per_atom": -0.234, "band_gap_eV": 1.56, "least_direct_gap_eV": 1.56, "magnetic_order": "none"}, "measured": ["The calculation began from the structure of COD 4344998 (Fan et al., Inorganic Chemistry, 2017, doi:10.1021/acs.inorgchem.6b02667)."], "notes_on_the_results": {"notes": ["Relaxed Ag₇PbP₃S₁₂: space group P2_1/c, 92 atoms in the primitive cell, 21.26 Å³ per atom, 4.89 g/cm³", "Neighbours: Ag1 and Ag3 have 4 S at 2.52 to 2.69 Å and 1 Ag at 2.85 to 2.87 Å [AgS₄, with angles of 90 to 125°]. Ag2 has 3 S (1 at 2.46, 1 at 2.52 and 1 at 2.54 Å) and 2 Ag at 2.87 and 3.15 Å [AgS₃, flat, with angles of 102, 116 and 142°]. Ag4 has 4 S at 2.55 to 2.79 Å and 1 Ag at 3.06 Å [AgS₄, with angles of 75, 102, 125 and 133°]. Ag5 has 4 S at 2.50 to 2.69 Å [AgS₄, with angles of 91 to 127°]. Ag6 has 5 S (3 at 2.45 to 2.63 and 2 at 3.40 to 3.42 Å) and 1 Ag at 3.06 Å [1 more S at 3.73 Å]. Ag7 has 5 S (3 at 2.50 to 2.54 and 2 at 3.09 to 3.18 Å) and 1 Ag at 2.85 Å [1 more S at 3.61 Å]. Pb has 8 S at 2.93 to 3.35 Å [1 more S at 3.82 Å]. P1, P2 and P3 have 4 S at 2.05 to 2.12 Å. S1 has 1 P at 2.07 Å, 2 Ag at 2.64 and 3.18 Å and 2 Pb at 2.94 and 3.30 Å. S2, S10 and S12 have 1 P at 2.05 to 2.06 Å and 2 Ag at 2.50 to 2.69 Å. S3 has 1 P at 2.05 Å, 1 Ag at 2.62 Å (P–S–Ag 112°) and 2 Pb at 3.13 and 3.24 Å. S4 and S9 have 1 P at 2.12 Å, 2 Ag at 2.45 to 2.54 Å and 1 Pb at 2.93 to 3.13 Å. S5, S7 and S11 have 1 P at 2.07 to 2.09 Å and 3 Ag at 2.52 to 2.70 Å. S6 has 1 P at 2.07 Å, 1 Ag at 2.58 Å (P–S–Ag 111°) and 2 Pb at 2.94 and 3.35 Å. S8 has 1 P at 2.10 Å and 5 Ag at 2.46 to 3.40 Å. The shortest Ag–P distance is 3.28 Å, Pb–P 3.74 Å and Ag–Pb 3.95 Å.", "DFT ends in this structure both from the starting structure and from a learned potential's guess.", "Formation energy: −0.234 eV per atom, from fcc Ag (space group Fm-3m), fcc Pb (space group Fm-3m), black P (space group Cmce; measured enthalpies usually start from red P or else from white P, which lies higher) and orthorhombic S₈ (space group Fddd).", "Magnetism: no moments survive from a start with parallel spins.", "Band gap (vdW-DF3-opt2): 1.56 eV, direct, at the zone-boundary point k = (0.5, 0, 0). Spin–orbit coupling, which is left out, may narrow this gap. In our tests on 186 insulators with lead, pooled over methods from PBE and r²SCAN to hybrids and G₀W₀, it took 0.3 eV off the gap in the median, and up to 1.4. Here k is in the reciprocal axes of the conventional cell."]}, "run_times": {"this_calculation": ["The learned potential PET-MAD, first guess at the structure, which DFT may not use (92 atoms): 18 s on 4 vCPUs (Intel Xeon).", "VASP, vdW-DF3-opt2 single point, 3 runs (92 atoms): from 31 min (4 k-points, spin-polarised, light settings) to 45 min (12 k-points) on 32 vCPUs (AMD EPYC), summing to 1.9 h.", "The learned potential PET-OMat, finite-difference Hessian to precondition DFT's relaxation, 2 runs (92 atoms): 29 to 30 s each on 4 vCPUs (Intel Xeon).", "VASP, vdW-DF3-opt2 relaxation, 2 runs (92 atoms, 4 k-points): 2.0 h (6 steps) and 2.1 h (5 steps) on 32 vCPUs (AMD EPYC).", "VASP, vdW-DF3-opt2 single point with band energies (92 atoms, 8 k-points, bands at 62 k-points): 6.6 h on 32 vCPUs (AMD EPYC).", "Together these used 400 vCPU-hours."]}}